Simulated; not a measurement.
{"formula": "NaNO", "space_group": "P2_1/c", "property": "large polarons", "method": {"name": "r²SCAN, by Fröhlich's model and Feynman's solution of it, from the band masses, the Born charges and the vibrations at Γ", "program": "dft", "known_error": "In our tests on six simple semiconductors and halides, the electrons' coupling lay within 20% of the value that follows from measurements in five (listed by Devreese, arXiv:cond-mat/0004497) and was half of it in CuCl (whose measured phonon we took from memory), and holes, edges of d or f bands and compounds of Pb, Bi or Po weren't tested."}, "notes": ["Masses are in electron masses, at the polar phonons' energy from each band edge, and α is the Fröhlich coupling. The model leaves out short-range forces, which can trap a carrier whatever its α.", "Here k is in the reciprocal vectors of the cell that is given.", "The remaining notes are on the crystal's structure and ground state.", "The gap in r²SCAN is typically 20 to 30% too narrow, by our tests."], "structure": {"cell": {"a": 5.087, "b": 9.138, "c": 6.034, "beta": 98.73}, "sites": [["Na", "4e", 0.1808, 0.0644, 0.2811], ["Na", "4e", 0.2886, 0.7487, 0.9356], ["N", "4e", 0.2837, 0.1715, 0.8435], ["N", "4e", 0.4043, 0.0716, 0.7528], ["O", "4e", 0.0271, 0.1526, 0.8626], ["O", "4e", 0.2704, 0.5495, 0.1783]], "relaxed_in": "r²SCAN", "starting_structure": "a calculated one from the Open Quantum Materials Database"}, "values": {"electron_frohlich_coupling": 13.9, "electron_polaron_binding_meV": null, "electron_polaron_mass_m_e": null, "hole_frohlich_coupling": 11.7, "hole_polaron_binding_meV": null, "hole_polaron_mass_m_e": null, "mean_longitudinal_polar_phonon_meV": 41}, "ground_state": {"method": "r²SCAN", "program": "dft", "energy_above_hull_meV_per_atom": 72, "magnetic_order": "none"}, "notes_on_the_results": {"notes": ["ε∞ is 2.51 and ε₀ is 6.92, and 1/ε∞ − 1/ε₀, as a mean over directions, is 0.253. The longitudinal polar modes that screen most lie between 18 and 113 meV. One mean stands for them only roughly.", "Electrons, at Γ: the conductivity mass is 6.5, and α uses ⟨√m⟩² = 7.7. Summed over the polar modes, α is 13.94, and with a mean phonon of 40 meV the length √(ħ/2mω) is 3.5 Å. The polaron is bound by 929 meV, and its mass is 4700. With the band's anisotropy, the coupling adds to the polaron's mass, to first order, as α = 16.12 would in a round band. By direction and band, the masses run from about 3.8 to 26 or more, so one mass stands for them only roughly. The polaron's binding and mass count as no value, since so strongly coupled a carrier may well trap itself and hop, which a large polaron's model doesn't describe. Many carriers would lie further from the edge than the band was followed, so the conductivity mass and the polaron's mass are rough.", "Holes, at a point near k = (0.5, 0.39, 0): the conductivity mass is 6.3, and α uses ⟨√m⟩² = 6.5, over 2 bands. Summed over the polar modes, α is 11.74, and with a mean phonon of 42 meV the length √(ħ/2mω) is 3.8 Å. The polaron is bound by 727 meV, and its mass is 2300. With the band's anisotropy, the coupling adds to the polaron's mass, to first order, as α = 14.97 would in a round band. The bands' mixing, which is left out, would make the polaron heavier. By direction and band, the masses run from about 1.8 to 23 or more, so one mass stands for them only roughly. The polaron's binding and mass count as no value, since so strongly coupled a carrier may well trap itself and hop, which a large polaron's model doesn't describe. Another valley at Γ, 0.10 eV further from the gap, is left out.", "Each band within 0.12 eV of an edge is calculated out to 0.4 Å⁻¹ from it, and interpolated smoothly between the calculated directions. The conductivity mass is from the carriers' mean squared speed in those bands, by Boltzmann's weights. Their kT is set to two fifths of the phonons' energy, so that a parabolic band's current would be carried at that energy.", "For the coupling and the range of masses, a band is taken as a parabola in each direction, which understates α and the polaron's mass where it flattens further out. Where it doesn't reach the phonons' energy, the parabola is fitted where it comes nearest to that, and is rough. In the coupling, a split-off band counts by its Boltzmann factor at 300 K, or is left out if it's over 0.04 eV away and flat in some direction. A polaron's mass is the conductivity mass times the factor that Feynman's whole solution gives for the ellipsoid that best fits its band."]}, "run_times": {"this_property": ["r²SCAN DFPT Γ-point phonons, permittivity and Born charges with their ground state (24 atoms, 40 k-points, further k-points of its own for the field's response): 38 s on 16 vCPUs (AMD EPYC).", "r²SCAN single point with band energies, 2 runs (24 atoms, 40 k-points): 6 s (bands at 105 k-points) and 24 s (bands at 196 k-points) on 16 vCPUs.", "r²SCAN single point with band energies, 2 runs (24 atoms, 40 k-points, bands at 5 k-points): 16 to 19 s each on 4 vCPUs (Intel Xeon).", "Together these used 20 vCPU-minutes."]}}